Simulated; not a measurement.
{"formula": "FeInZrSe3", "space_group": "Cmcm", "property": "orbital make-up of the electronic states", "method": {"name": "r²SCAN, with Löwdin's projections of the states", "program": "our DFT code", "known_error": "In our tests on 61 crystals, our DFT code and VASP agreed within 0.05 eV on a centre and 1 point on a share nine times in ten, but another choice of orbitals often changes a share by 10 to 60% of itself, and typically moves a centre by 0.1 eV, or by 0.3 for an early metal's d and 0.7 for a metal's p."}, "notes": ["Our DFT code projects the states on free atoms' orbitals, made orthogonal by Löwdin's method, and our own script averages over energy, so counts and shares are approximate.", "A shell's centre is the mean energy of the middle 80% of its filled states, over all its element's atoms, and its marks are the means around their 10% and 90% points. Its count includes its share of the bonds, so a formally empty shell has one too.", "Energies are from the Fermi level, and states are counted down to −12 eV, or −17 for In 5s, In 5p, Zr 4d and Se 4p. A shell may have gaps between its marks, so its centre is a mean and needn't be a level. Weight in a distant band can pull a mark far out, and the centre too.", "Densities of states are of both spins, and are converged to about 5%, except beside narrow peaks and in dips. Those at the Fermi level are averaged over about 0.1 eV, so beside a steep edge they take in its tail.", "The rest of the states lies in shells that aren't named, such as most elements' outer s, or in no orbital, as between the atoms. Most metals' empty p shells aren't projected on, so their neighbours' counts and shares take in part of that weight.", "These states are calculated without spin–orbit coupling, which would split In 5p and Se 4p.", "The remaining notes are on the crystal's structure and ground state.", "Without a U, r²SCAN can turn an insulating sulfide or selenide with moments into a metal, as r²SCAN did GaV₄S₈ in our tests, though most such metals had no gap in HSE06 either.", "r²SCAN can give a metal moments that are too large, or that the real one lacks, and can choose the wrong order.", "r²SCAN puts the magnetic metals Cr, Fe and Co too low in energy beside many of their compounds, so this crystal's energy above the hull may be too high."], "caution": "The crystal's structure or ground state is in some doubt; see the notes after the results.", "structure": {"cell": {"a": 3.835, "b": 14.761, "c": 10.067}, "sites": [["Fe", "4c", 0, 0.47, 0.25], ["In", "4c", 0, 0.7527, 0.25], ["Zr", "4a", 0, 0, 0], ["Se", "4c", 0, 0.0748, 0.25], ["Se", "8f", 0, 0.3734, 0.0558]], "relaxed_in": "r²SCAN", "starting_structure": "a calculated one from the Alexandria database"}, "values": {"filled_shells": {"Fe 3d": {"electrons_per_atom": 6.6, "centre_eV": -3.01, "lower_mark_eV": -4.9, "upper_mark_eV": -0.6}, "In 5s": {"electrons_per_atom": 1.8, "centre_eV": -3.94, "lower_mark_eV": -6.5, "upper_mark_eV": -1.5}, "In 5p": {"electrons_per_atom": 1.0, "centre_eV": null, "lower_mark_eV": null, "upper_mark_eV": -2.1}, "Zr 4d": {"electrons_per_atom": 2.9, "centre_eV": null, "lower_mark_eV": null, "upper_mark_eV": -0.7}, "Se 4p": {"electrons_per_atom": 4.6, "centre_eV": -3.81, "lower_mark_eV": -5.7, "upper_mark_eV": -1.7}}, "states_at_the_fermi_level_per_eV_per_atom": 0.24, "mean_states_per_eV_per_atom_in_ranges_from_the_fermi_level": {"−1.5 to 0 eV": 0.39, "−0.3 to 0 eV": 0.37, "0 to 0.3 eV": 0.34, "0 to 1.5 eV": 0.55}, "shares_at_the_fermi_level_percent": {"Fe 3d": 68, "Zr 4d": 14, "Se 4p": 10, "In 5p": 3, "In 5s": 1, "the rest": 4}, "states_at_the_fermi_level_per_eV_per_atom_of_its_element": {"Fe 3d": 0.97, "In 5s": 0.015, "In 5p": 0.044, "Zr 4d": 0.2, "Se 4p": 0.048}}, "ground_state": {"method": "r²SCAN", "program": "our DFT code", "energy_above_hull_meV_per_atom": 124, "magnetic_order": "antiferromagnetic", "kind_of_order_is_decided_in_this_method": false}, "notes_on_the_results": {"notes": ["Part of In 5p lies far down, among the s bands, which pull its lower mark down to −14.0 eV, and can pull its centre too, which comes out at −5.95 eV, so neither is given as a value.", "Part of Zr 4d lies far down, among the s bands, which pull its lower mark down to −9.0 eV, and can pull its centre too, which comes out at −3.36 eV, so neither is given as a value.", "Within 1.5 eV of the Fermi level the density of states, per eV and atom and averaged over about 0.1 eV, is highest (1.03) at +1.35 eV. Within 1.5 eV of the Fermi level it is lowest (0.24) at the Fermi level.", "The remaining notes are on the crystal's structure and ground state.", "The magnetic order is undecided, since the lowest states are too close to rank with confidence."]}, "run_times": {"this_property": ["Our DFT code, r²SCAN single point with density of states (24 atoms, 108 k-points, 595-point k-mesh for the density of states, spin-polarised): 2.5 min on 16 vCPUs (AMD EPYC)."]}}